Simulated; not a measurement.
{"formula": "Na3NpS4", "space_group": "P2/c", "property": "relaxed structure and formation energy", "method": {"name": "r²SCAN", "program": "dft", "known_error": "On compounds of Pa to Cm in our tests, with or without rVV10, it missed over 50 measured formation enthalpies by 0.07 to 0.08 eV per atom and 147 volumes by 2.2% on average."}, "notes": ["A learned potential took the relaxation's first steps, and DFT finished it. No distortion of lower symmetry was looked for, except any that an order of spins or orbitals brings, so the crystal may be unstable against one.", "The values with spin–orbit coupling rest on a further run, with no atom moved and the spins started along c. All the others leave it out. With Pa to Cm we haven't tested the coupling's effect on the formation energy against measurement, and it can differ much between functionals and between programs.", "The hull is built from a list of measured and predicted phases of these elements, in the same method. Most of those were relaxed by a learned potential and then loosely by DFT, which in a few left the potential's cell as it was.", "In our tests the cohesive energies of Th to Cm missed by up to 1 eV per atom.", "A label such as Na1 counts that element's sites, in the structure's order.", "The formation energy is relative to bcc Na, α-Np and orthorhombic S₈.", "Our list of phases has no other structure of this formula, so none was compared.", "A partly filled 5f shell has several states in r²SCAN, and a calculation can end in one that is up to 0.1 eV per atom above the lowest, with another gap and another ranking of the magnetic orders.", "The moments on neptunium are the spins alone, without the orbital moment, which opposes the spin and is usually as large or larger. The real moments on neptunium, and their order, may be quite different, or they may vanish.", "Neptunium has no stable isotope, so this crystal is radioactive.", "With spin–orbit coupling a gap in r²SCAN is usually too narrow, so it needn't be nearer the real one than the gap without.", "r²SCAN can choose the wrong magnetic order, or give one to a crystal that really has none."], "caution": "Some of these results are doubtful; see the notes after them.", "structure": {"cell": {"a": 6.975, "b": 8.046, "c": 6.875, "beta": 110.12}, "sites": [["Na", "2e", 0, 0.1112, 0.25], ["Na", "2e", 0, 0.6288, 0.25], ["Na", "2f", 0.5, 0.8805, 0.25], ["Np", "2f", 0.5, 0.3664, 0.25], ["S", "4g", 0.2622, 0.1471, 0.0248], ["S", "4g", 0.2831, 0.3931, 0.4986]], "relaxed_in": "r²SCAN", "before_relaxation": {"source": "a calculated one from the Alexandria database", "space_group": "P2/c", "cell": {"a": 7.024, "b": 8.085, "c": 6.9, "beta": 110.09}, "sites": [["Na", "2e", 0, 0.1126, 0.25], ["Na", "2e", 0, 0.6279, 0.25], ["Na", "2f", 0.5, 0.8806, 0.25], ["Np", "2f", 0.5, 0.369, 0.25], ["S", "4g", 0.264, 0.1497, 0.0271], ["S", "4g", 0.2844, 0.3945, 0.4992]]}}, "values": {"formation_energy_eV_per_atom": -1.527, "energy_above_hull_meV_per_atom": 34, "cohesive_energy_eV_per_atom": 3.95, "band_gap_eV": 0.66, "gap_is_direct": false, "least_direct_gap_eV": 0.7, "density_g_per_cm3": 3.98, "volume_Å3_per_atom": 22.64, "magnetic_order": "antiferromagnetic", "kind_of_order_is_decided_in_this_method": true, "net_moment_μB_per_formula_unit": 0.0, "formation_energy_with_spin_orbit_eV_per_atom": -1.537, "band_gap_with_spin_orbit_eV": 0.56, "dimensions_of_bonding": 3, "is_polar": false, "nearest_neighbours_Å": {"Np–S": 2.55, "Na–S": 2.79}, "neighbours": {"Na1": "6 S (2 at 2.79, 2 at 2.98 and 2 at 3.11 Å) [NaS₆ octahedron, uneven bonds, angles 79 to 96°]", "Na2": "6 S (2 at 2.79, 2 at 2.84 and 2 at 3.04 Å) [NaS₆ octahedron, angles 81 to 99°]", "Na3": "6 S (2 at 2.82, 2 at 2.89 and 2 at 2.92 Å) [NaS₆ octahedron, angles 81 to 99°]", "Np": "6 S (2 at 2.55, 2 at 2.65 and 2 at 2.69 Å) [NpS₆ octahedron, angles 81 to 94°]", "S1": "1 Np at 2.55 Å and 5 Na at 2.79 to 2.98 Å", "S2": "2 Np at 2.65 and 2.69 Å and 4 Na at 2.84 to 3.11 Å"}, "shortest_distances_of_other_pairs_Å": {"Na–Na": 3.88, "Na–Np": 3.91}, "lowest_mixture_of_other_formulas": [{"formula": "Na2NpS3", "space_group": "C2/m", "share_of_atoms": 0.75, "formation_energy_eV_per_atom": -1.746, "structure_is_by_analogy": true}, {"formula": "Na2S2", "space_group": "P6_3/mmc", "share_of_atoms": 0.25, "formation_energy_eV_per_atom": -1.007, "structure_is_from": "the Materials Project"}], "energy_above_that_mixture_meV_per_atom": 34}, "notes_on_the_results": {"notes": ["Through its 6 S, Na1 shares edges with 10 Na and 2 Np, and corners with 2 Na (Na–S–Na 168°) and 4 Np. Through its 6 S, Na2 shares edges with 8 Na and 4 Np, and corners with 4 Na (Na–S–Na 169 to 170°) and 2 Np. Through its 6 S, Na3 shares edges with 8 Na and 4 Np, and corners with 6 Na (Na–S–Na 168 to 170°). Through its 6 S, Np shares edges with 10 Na and 2 Np, and corners with 6 Na.", "The relaxed crystal is itself among the listed phases, one from Alexandria.", "Its gap is called direct or indirect in the zone of the magnetic cell, which is twice as large as the crystal's primitive cell and folds its bands. r²SCAN puts the filled 5f levels of neptunium too high and the empty ones too low, so the real gap may be much wider than r²SCAN's.", "Spin–orbit coupling changes the gap by at most a third, and on average narrows the direct gaps by under a third of the least one, so the bands are taken not to be inverted by it. Its band edges weren't searched for again with spin–orbit coupling, so its gap with that may be too wide."]}, "run_times": {"relaxation_and_ground_state": ["The learned potential PET-OMat, first guess at the structure, which DFT may not use (16 atoms): 6 s on 4 vCPUs (AMD EPYC).", "r²SCAN single point, 2 runs (16 atoms): 32 s (60 k-points, light settings) and 85 s (36 k-points, spin-polarised) on 4 vCPUs (Intel Xeon).", "r²SCAN single point, 20 runs (spin-polarised): from 15 s (16 atoms, 60 k-points, light settings) to 7.7 min (64 atoms, 15 k-points, light settings) on 16 vCPUs, summing to 22 min.", "r²SCAN relaxation (16 atoms, 60 k-points, spin-polarised, 6 steps): 55 s on 16 vCPUs (AMD EPYC).", "r²SCAN single point with band energies, 3 runs (32 atoms, spin-polarised): from 23 s (24 k-points, bands at 11 k-points) to 2.1 min (60 k-points, bands at 61 k-points) on 16 vCPUs, summing to 3.4 min.", "r²SCAN+SOC single point with band energies (32 atoms, 24 k-points, bands at 11 k-points): 9.2 min on 16 vCPUs (Intel Xeon).", "Together these used 9.7 vCPU-hours."]}}